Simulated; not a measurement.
{"material": "amorphous SiO₂/largely crystalline HfO₂ with an oxide layer of 75% Ta and 25% Pr", "family": "dipole layers between amorphous silica and largely crystalline hafnia", "design": {"dopant": "Pr", "codopant": "Ta", "share": 75}, "added_cations_1e14_per_cm2": {"Pr": 1.81, "Ta": 5.44}, "method": "Learned potentials made this structure. NEP89 quenched the two films, and PET-MAD relaxed them, and then, with every mass set to 25 u, melted the middle of the stack at 5000 K, held it at 3200 K for 4.5 ps, cooled it to 1400 K in 9 ps and then to 100 K, and relaxed it. r²SCAN in our DFT code at 500 eV (PAW, Γ point, dipole correction) then relaxed it for up to 12 steps, towards 0.12 eV/Å. Atoms tagged 0 stayed where the potentials put them, and those tagged 2 moved as one body. The undoped stacks' and crystalline oxides' values were calculated beforehand in our DFT code, with the same PAW files. A threshold shift is the vacuum step of a blank, which is the same stack with a layer of HfO₂, less this stack's. The learned potential is poor for open 4f shells, so it melted La in place of Pr, and only the DFT relaxation tells the two apart. There Pr is trivalent, with its 4f electrons held in the core, so their levels are left out of the gap.", "check_against_measurements": "This method missed its check: for six elements, differences between mean shifts were 0.32 V off, where 0.25 was allowed and predicting no change gives 0.44. That supports a large change's direction, and not its size. The other quantities are unchecked. No measured shift was compared for Pr.", "limits": "There is no silicon channel, gate metal or fixed charge, and the layer was put at the interface by hand. The potentials have no explicit long-range electrostatics. PET-MAD's energies favour large dipoles more than r²SCAN's do, so it probably exaggerates differences between layers. The slab's free faces can set its gap. The melt's height is fixed by an assumed volume for each oxide, which the added thickness mostly repeats.", "note": "This is one small glass. Its step scatters from glass to glass by 0.6 to 1.2 V, depending on the layer, so only the mean of many is a prediction. A state's shares are as our DFT code divides it among the atoms, and another division would give other shares.", "caution": "Some of these results are doubtful; see the notes after them.", "zero_of_the_shifts": "The blank only adds HfO₂ to HfO₂, which should shift nothing, yet its vacuum step lies 0.26 ± 0.05 V from that of the stack with no layer, for an unknown cause. So the zero of these shifts is unsure by about that much, and those from the blank were mostly more negative than the measured ones. This layer's mean shift is negative from the blank and positive from the stack with no layer, so the calculation doesn't show which way it moves a threshold.", "threshold_shift_of_all_cells_V": {"mean": -0.26, "standard_error": 0.074, "cells": 127, "mean_from_the_stack_with_no_layer": 0.009}, "r2SCAN": {"vacuum_step_hafnia_less_silica_eV": -0.533, "slab_gap_eV": 3.729, "highest_filled_state_shares": {"O": 0.95, "Si": 0.0, "Hf": 0.04, "Pr": 0.01, "Ta": 0.0}, "lowest_empty_state_shares": {"O": 0.36, "Si": 0.03, "Hf": 0.02, "Pr": 0.0, "Ta": 0.59}, "threshold_shift_V": -1.112, "largest_force_left_eV_per_angstrom": 0.396, "dopants": {"Pr": {"effective_coordination_number": 5.69, "oxygen_bond_angstrom": 2.394, "share_of_its_oxygens_on_Si": 0.23, "share_of_its_oxygens_on_Hf": 0.85}, "Ta": {"effective_coordination_number": 4.61, "oxygen_bond_angstrom": 1.905, "share_of_its_oxygens_on_Si": 0.28, "share_of_its_oxygens_on_Hf": 0.69}}, "Si_O_Si_bridges": 43, "oxygens_on_one_Si": 10, "O_O_bonds": 0}, "structure_from_the_learned_potentials": {"cell_angstrom": [10.5, 10.5, 30.0], "elements": "O O O O O O Si Si Si O O O Si O Si Si Si Si O O O O O Si O O O Si O O Si O O O Si O O O Si O O Si O O O O O Si Si O Si O O O O O Si O O Si O Si O Si Si Si O O Si O O O O Hf Hf O Hf Hf O O Hf O O O Hf O O O O O O O Hf O Hf O O O O O Hf Hf O O O Hf Hf Hf O Hf O Hf O O O Hf O Hf O O O O O Hf O O O O O Hf O O Hf O Hf O O O Hf O O Hf Hf O O Pr O Ta O O O Pr O O O O Ta O O O O O Ta O Ta O O O Ta Ta", "tags": "11001100000011010001100001110101101101101100000100001011100001010101011112222112122221212122212121222122211211112112121221211112221211111111221211111111111111111111111111", "positions_angstrom": [[9.531, 6.665, 12.608], [3.15, 5.338, 10.746], [2.245, 6.961, 6.096], [9.739, 0.756, 5.31], [9.842, 1.183, 10.2], [7.732, 10.093, 9.519], [4.377, 3.445, 6.878], [8.325, 4.834, 6.658], [2.793, 5.748, 7.024], [3.972, 4.904, 6.245], [1.731, 2.239, 8.948], [9.006, 8.667, 5.637], [6.306, 0.88, 12.087], [2.835, 9.619, 12.414], [6.05, 4.673, 8.886], [8.811, 0.004, 10.663], [5.438, 9.182, 6.714], [8.047, 7.608, 6.434], [8.058, 1.578, 7.08], [1.581, 2.547, 13.834], [3.865, 7.849, 10.61], [2.16, 9.079, 7.847], [0.265, 2.458, 6.886], [9.608, 6.411, 8.669], [4.755, 3.789, 8.438], [6.927, 3.944, 10.031], [7.264, 7.798, 12.102], [8.855, 8.13, 12.512], [3.973, 8.956, 6.038], [6.158, 5.067, 12.4], [6.451, 1.424, 6.958], [6.337, 2.519, 12.146], [2.809, 4.782, 13.342], [10.213, 9.863, 7.517], [9.676, 5.376, 11.646], [1.751, 1.37, 11.36], [1.187, 9.284, 5.439], [5.506, 6.024, 9.605], [2.237, 3.811, 14.533], [9.506, 5.06, 7.77], [9.366, 5.977, 10.178], [2.165, 5.481, 12.04], [5.422, 9.258, 8.357], [1.712, 4.614, 7.496], [3.032, 2.526, 6.764], [6.487, 8.022, 6.308], [5.645, 2.652, 6.246], [3.942, 6.435, 9.818], [9.346, 2.083, 6.22], [3.34, 6.514, 8.337], [2.411, 8.58, 6.311], [6.914, 4.845, 7.505], [9.256, 4.468, 20.862], [8.411, 7.38, 8.043], [9.408, 9.122, 11.337], [7.942, 0.632, 11.907], [1.002, 1.097, 9.981], [0.404, 7.352, 8.44], [8.251, 6.157, 5.721], [1.647, 2.975, 7.518], [6.047, 0.08, 6.154], [3.262, 8.144, 12.107], [5.942, 1.275, 8.491], [7.021, 3.894, 11.64], [10.173, 9.781, 5.896], [6.13, 10.39, 9.311], [8.738, 3.546, 5.736], [5.556, 0.2, 10.806], [0.667, 8.96, 8.46], [5.9, 0.221, 13.468], [2.049, 7.08, 12.33], [1.151, 4.603, 15.449], [0.55, 9.931, 19.024], [1.981, 4.559, 23.158], [8.978, 4.553, 23.164], [0.23, 0.417, 22.866], [0.235, 7.142, 24.26], [3.841, 7.535, 17.514], [3.916, 8.465, 15.781], [7.233, 5.668, 22.879], [8.397, 7.954, 15.949], [7.233, 0.419, 22.873], [5.484, 5.999, 24.69], [0.214, 3.139, 22.675], [3.731, 1.889, 24.259], [2.048, 7.254, 20.585], [1.98, 0.749, 24.676], [5.035, 0.254, 17.012], [5.478, 3.187, 24.644], [4.305, 1.589, 19.735], [1.99, 8.442, 24.622], [3.749, 8.391, 22.671], [0.226, 1.891, 24.258], [8.959, 1.607, 21.078], [3.74, 7.144, 24.259], [9.015, 9.772, 16.708], [8.985, 8.44, 24.636], [9.7, 1.846, 16.047], [1.986, 6.002, 24.682], [1.973, 3.189, 24.625], [5.485, 9.804, 23.155], [0.403, 8.633, 20.512], [8.981, 0.744, 24.684], [3.734, 0.419, 22.864], [5.49, 8.441, 24.634], [8.127, 2.793, 17.096], [7.224, 8.546, 20.456], [5.484, 4.553, 23.167], [0.061, 4.882, 18.264], [1.604, 5.74, 19.365], [7.553, 1.248, 18.453], [2.625, 0.496, 19.217], [5.476, 0.744, 24.682], [10.283, 6.854, 19.755], [1.779, 1.94, 20.39], [7.229, 1.89, 24.266], [3.27, 4.22, 18.682], [8.98, 9.803, 23.157], [0.391, 0.039, 13.774], [8.988, 5.997, 24.688], [3.739, 3.14, 22.678], [3.452, 9.193, 18.757], [3.737, 5.666, 22.874], [10.498, 0.73, 17.518], [4.601, 6.999, 19.375], [1.918, 1.076, 17.485], [2.121, 6.642, 17.66], [8.972, 3.187, 24.642], [7.227, 3.137, 22.681], [1.983, 9.808, 23.151], [2.156, 9.735, 21.031], [0.231, 5.665, 22.873], [3.797, 8.304, 20.555], [8.65, 6.574, 17.518], [10.383, 2.706, 20.557], [8.989, 9.285, 20.968], [4.808, 5.876, 16.728], [5.506, 9.44, 21.03], [4.753, 10.077, 15.138], [7.459, 6.621, 20.205], [0.229, 8.39, 22.674], [7.237, 7.144, 24.266], [3.568, 3.244, 20.546], [7.239, 8.388, 22.676], [5.337, 4.07, 21.009], [6.921, 2.409, 20.415], [7.012, 6.735, 14.763], [10.232, 5.405, 16.396], [0.974, 9.944, 9.733], [1.911, 4.475, 20.964], [7.185, 1.414, 15.916], [8.71, 0.603, 14.391], [4.517, 7.684, 13.126], [7.836, 4.083, 18.713], [9.915, 2.281, 18.582], [8.795, 8.755, 13.98], [8.724, 5.632, 19.3], [10.124, 7.011, 15.484], [8.801, 4.374, 15.937], [5.946, 3.307, 17.239], [8.592, 4.203, 12.008], [3.496, 3.512, 15.531], [4.369, 4.151, 17.085], [6.72, 9.232, 15.688], [6.157, 6.773, 13.183], [3.242, 0.646, 14.551], [6.95, 9.006, 18.538], [0.694, 4.847, 11.743], [6.848, 10.435, 17.277], [1.935, 0.733, 13.197]]}, "structure_after_r2SCAN": {"cell_angstrom": [10.5, 10.5, 30.0], "elements": "O O O O O O Si Si Si O O O Si O Si Si Si Si O O O O O Si O O O Si O O Si O O O Si O O O Si O O Si O O O O O Si Si O Si O O O O O Si O O Si O Si O Si Si Si O O Si O O O O Hf Hf O Hf Hf O O Hf O O O Hf O O O O O O O Hf O Hf O O O O O Hf Hf O O O Hf Hf Hf O Hf O Hf O O O Hf O Hf O O O O O Hf O O O O O Hf O O Hf O Hf O O O Hf O O Hf Hf O O Pr O Ta O O O Pr O O O O Ta O O O O O Ta O Ta O O O Ta Ta", "tags": "11001100000011010001100001110101101101101100000100001011100001010101011112222112122221212122212121222122211211112112121221211112221211111111221211111111111111111111111111", "positions_angstrom": [[9.516, 6.722, 12.595], [3.161, 5.39, 10.732], [2.245, 6.961, 6.096], [9.739, 0.756, 5.31], [9.829, 1.191, 10.101], [7.722, 10.093, 9.495], [4.377, 3.445, 6.878], [8.325, 4.834, 6.658], [2.793, 5.748, 7.024], [3.972, 4.904, 6.245], [1.731, 2.239, 8.948], [9.006, 8.667, 5.637], [6.348, 0.935, 12.071], [2.829, 9.699, 12.41], [6.05, 4.673, 8.886], [8.812, 0.028, 10.618], [5.438, 9.182, 6.714], [8.047, 7.608, 6.434], [8.058, 1.578, 7.08], [1.607, 2.687, 13.825], [3.884, 7.905, 10.592], [2.16, 9.079, 7.847], [0.265, 2.458, 6.886], [9.608, 6.411, 8.669], [4.755, 3.789, 8.438], [6.934, 3.961, 10.031], [7.258, 7.86, 12.064], [8.843, 8.188, 12.483], [3.973, 8.956, 6.038], [6.191, 5.141, 12.381], [6.451, 1.424, 6.958], [6.364, 2.571, 12.154], [2.844, 4.899, 13.317], [10.213, 9.863, 7.517], [9.683, 5.423, 11.653], [1.664, 1.411, 11.373], [1.187, 9.284, 5.439], [5.515, 6.045, 9.574], [2.288, 3.946, 14.528], [9.506, 5.06, 7.77], [9.357, 5.995, 10.175], [2.173, 5.564, 12.019], [5.422, 9.258, 8.357], [1.712, 4.614, 7.496], [3.032, 2.526, 6.764], [6.487, 8.022, 6.308], [5.645, 2.652, 6.246], [3.961, 6.481, 9.814], [9.346, 2.083, 6.22], [3.34, 6.514, 8.337], [2.411, 8.58, 6.311], [6.914, 4.845, 7.505], [9.182, 4.814, 20.883], [8.411, 7.38, 8.043], [9.419, 9.157, 11.296], [7.984, 0.699, 11.862], [0.988, 1.102, 9.966], [0.404, 7.352, 8.44], [8.251, 6.157, 5.721], [1.647, 2.975, 7.518], [6.047, 0.08, 6.154], [3.265, 8.224, 12.091], [5.942, 1.275, 8.491], [7.034, 3.951, 11.644], [10.173, 9.781, 5.896], [6.123, 10.393, 9.315], [8.738, 3.546, 5.736], [5.575, 0.238, 10.811], [0.667, 8.96, 8.46], [6.016, 0.272, 13.461], [2.04, 7.164, 12.273], [1.277, 4.795, 15.474], [0.567, 10.166, 18.913], [1.915, 4.831, 23.102], [8.912, 4.824, 23.108], [0.163, 0.689, 22.81], [0.168, 7.414, 24.203], [3.437, 7.739, 17.322], [3.687, 8.725, 15.657], [7.166, 5.94, 22.823], [8.405, 8.09, 15.915], [7.166, 0.691, 22.817], [5.417, 6.27, 24.634], [0.147, 3.411, 22.619], [3.664, 2.161, 24.203], [1.826, 7.535, 20.819], [1.913, 1.021, 24.62], [5.054, 0.432, 16.953], [5.412, 3.459, 24.587], [4.324, 1.812, 19.72], [1.923, 8.714, 24.566], [3.682, 8.663, 22.614], [0.159, 2.162, 24.202], [8.988, 2.017, 20.937], [3.673, 7.416, 24.202], [8.986, 9.965, 16.625], [8.919, 8.711, 24.58], [9.738, 2.017, 15.902], [1.919, 6.274, 24.626], [1.906, 3.461, 24.569], [5.418, 10.076, 23.098], [0.293, 8.956, 20.47], [8.915, 1.016, 24.628], [3.668, 0.691, 22.808], [5.423, 8.712, 24.578], [8.251, 3.02, 17.034], [7.193, 8.803, 20.437], [5.418, 4.825, 23.111], [0.109, 5.079, 18.447], [1.696, 6.105, 19.43], [7.479, 1.52, 18.41], [2.651, 0.733, 19.145], [5.41, 1.016, 24.626], [10.231, 7.218, 19.674], [1.745, 2.187, 20.263], [7.162, 2.162, 24.21], [3.262, 4.316, 18.567], [8.914, 10.075, 23.101], [0.49, 0.159, 13.956], [8.921, 6.269, 24.632], [3.672, 3.412, 22.622], [3.427, 9.351, 18.673], [3.67, 5.938, 22.818], [10.576, 0.923, 17.36], [3.673, 6.865, 19.279], [1.997, 1.294, 17.39], [1.684, 6.865, 17.428], [8.906, 3.459, 24.586], [7.16, 3.409, 22.625], [1.916, 10.08, 23.094], [2.157, 9.992, 20.932], [0.164, 5.937, 22.817], [3.603, 8.483, 20.523], [8.681, 6.831, 17.511], [10.396, 3.102, 20.385], [8.922, 9.632, 20.93], [4.576, 6.17, 16.701], [5.387, 9.511, 20.937], [4.791, 10.219, 15.115], [7.368, 6.889, 20.094], [0.162, 8.662, 22.617], [7.17, 7.416, 24.209], [3.535, 3.47, 20.477], [7.172, 8.66, 22.62], [5.26, 4.373, 20.942], [6.93, 2.804, 20.312], [7.017, 6.852, 14.74], [10.482, 5.716, 16.508], [0.987, 9.947, 9.728], [1.859, 4.714, 20.894], [7.236, 1.62, 15.874], [8.69, 0.684, 14.355], [4.51, 7.75, 13.108], [7.925, 4.311, 18.685], [9.93, 2.45, 18.411], [8.796, 8.865, 13.922], [8.747, 5.916, 19.28], [10.17, 7.226, 15.478], [9.065, 4.615, 16.078], [6.039, 3.678, 17.132], [8.612, 4.234, 12.005], [3.584, 3.64, 15.469], [4.38, 4.367, 17.02], [6.703, 9.382, 15.662], [6.157, 6.851, 13.168], [3.44, 0.916, 14.371], [6.948, 9.241, 18.524], [0.706, 4.915, 11.732], [6.888, 10.66, 17.243], [1.968, 0.856, 13.218]]}, "notes_on_the_results": {"known_limit": "Where our DFT code holds a lanthanide's 4f shell in the core, it uses pslibrary's PAW files with an added f projector. That projector was set by agreement with VASP, so a repeat in VASP isn't wholly independent. "}, "run_times": ["melt and quench of 2 cells with the learned potential PET-MAD, 64 runs (170 atoms): 3,091 to 5,997 s each on 4 vCPUs (AMD EPYC, Intel Xeon).", "r²SCAN relaxation in our DFT code, 128 runs (170 atoms): 136 to 836 s each on 16 vCPUs (AMD EPYC, Intel Xeon).", "HSE06 single point in our DFT code, 4 runs (170 atoms): 491 to 578 s each on 16 vCPUs (AMD EPYC)."]}